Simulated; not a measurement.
{"formula": "HfZr2", "space_group": "P-62m", "property": "relaxed structure and formation energy", "method": {"name": "r²SCAN", "program": "dft", "known_error": "On alloys and other crystals with few anions or none in our tests, it missed measured formation enthalpies by 0.05 eV per atom and volumes by 1.5% on average. Its competing phases and elements may have used any of our builds. Put on one zero, their energies agreed within 0.13 meV per atom in nine of ten, but about one magnetic run in fifty ended in another state."}, "notes": ["A learned potential took the relaxation's first steps, and DFT finished it. No distortion of lower symmetry was looked for, except any that an order of spins or orbitals brings, so the crystal may be unstable against one.", "The values with spin–orbit coupling rest on a further run, with no atom moved. All the others leave it out.", "The hull is built from a list of measured and predicted phases of these elements, in the same method. Most of those were relaxed by a learned potential and then loosely by DFT, which in a few left the potential's cell as it was.", "In our tests the cohesive energies of 22 transition metals missed by 0.4 eV per atom on average, and a compound carries its elements' errors in proportion.", "The states at the Fermi level are averaged over about 0.1 eV.", "A label such as Zr1 counts that element's sites, in the structure's order.", "The formation energy is relative to hcp Hf and ω-Zr (lower in r²SCAN than its usual form)."], "caution": "Some of these results are doubtful; see the notes after them.", "structure": {"cell": {"a": 5.596, "c": 5.113}, "sites": [["Hf", "2c", "1/3", "2/3", 0], ["Zr", "1a", 0, 0, 0], ["Zr", "3g", 0.3368, 0, 0.5]], "relaxed_in": "r²SCAN", "before_relaxation": {"source": "a calculated one from the Open Quantum Materials Database", "space_group": "P-62m", "cell": {"a": 5.572, "c": 5.138}, "sites": [["Hf", "2c", "1/3", "2/3", 0], ["Zr", "1a", 0, 0, 0], ["Zr", "3g", 0.3358, 0, 0.5]]}}, "values": {"formation_energy_eV_per_atom": 0.011, "energy_above_hull_meV_per_atom": 41, "cohesive_energy_eV_per_atom": 5.9, "band_gap_eV": 0.0, "states_at_fermi_level_per_eV_per_atom": 0.72, "unenhanced_sommerfeld_coefficient_mJ_per_K2_per_mol_of_atoms": 1.71, "density_g_per_cm3": 8.64, "volume_Å3_per_atom": 23.11, "magnetic_order": "none", "formation_energy_with_spin_orbit_eV_per_atom": 0.009, "band_gap_with_spin_orbit_eV": 0.0, "states_at_fermi_level_with_spin_orbit_per_eV_per_atom": 0.73, "dimensions_of_bonding": 3, "is_polar": false, "nearest_neighbours_Å": {"Hf–Zr": 3.16, "Zr–Zr": 3.18}, "neighbours": {"Hf": "9 Zr (6 at 3.16 and 3 at 3.23 Å) and 3 Hf at 3.23 Å [anticuboctahedron]", "Zr1": "6 Zr at 3.18 Å and 6 Hf at 3.23 Å [anticuboctahedron]", "Zr2": "4 Hf at 3.16 Å and 8 Zr (2 at 3.18, 4 at 3.21 and 2 at 3.26 Å) [anticuboctahedron]"}, "lowest_mixture_of_other_formulas": [{"formula": "HfZr5", "space_group": "Pmmm", "share_of_atoms": 0.8, "formation_energy_eV_per_atom": -0.015, "structure_is_from": "our own calculations"}, {"formula": "Hf", "share_of_atoms": 0.2}], "energy_above_that_mixture_meV_per_atom": 23}, "measured": ["Measured on HfZr2 (phase not stated): band gap 0 eV (a metal, no gap)."], "notes_on_the_results": {"notes": ["The crystal lies 41 meV per atom above another structure of this formula, one from OQMD in space group P6/mmm. That structure has a formation energy of −0.030 eV per atom and 22.7 Å³ per atom, and is listed with 3 atoms in its primitive cell. On its own mesh of k-points, that structure's gap is zero in r²SCAN.", "No lower state came from starting with parallel spins."]}, "run_times": {"relaxation_and_ground_state": ["The learned potential PET-MAD, first guess at the structure, which DFT may not use (6 atoms): 15 s on 4 vCPUs (AMD EPYC).", "r²SCAN single point, 5 runs (6 atoms): from 8 s (7×7×7 k-mesh, light settings) to 19 s (810 k-points) on 4 vCPUs (AMD EPYC), summing to 70 s.", "r²SCAN relaxation (6 atoms, 7×7×7 k-mesh, 4 steps): 16 s on 4 vCPUs (AMD EPYC).", "r²SCAN relaxation (6 atoms, 810 k-points, 4 steps): 11 s on 16 vCPUs (AMD EPYC).", "r²SCAN single point with band energies (6 atoms, 392 k-points, bands at 147 k-points): 21 s on 4 vCPUs (AMD EPYC).", "r²SCAN single point with density of states (6 atoms, 162 k-points, 1,296-point k-mesh for the density of states): 25 s on 4 vCPUs (AMD EPYC).", "r²SCAN+SOC single point with density of states (6 atoms, 162 k-points, 1,296-point k-mesh for the density of states): 20 s on 16 vCPUs (AMD EPYC).", "Together these used 18 vCPU-minutes."]}}